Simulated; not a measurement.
{"formula": "Ba2CuPtO6", "space_group": "P-3m1", "property": "magnetic ground state among collinear orders", "method": {"name": "r²SCAN", "program": "dft", "known_error": "On oxides and halides that come out as metals without a U in our tests, it told rightly whether a magnet has a net moment or is an antiferromagnet in 25 of 44, and gave moments to 32 of 38 that have no magnetic order. Its competing phases and elements may have used any of our builds. Put on one zero, their energies agreed within 0.13 meV per atom in nine of ten, but about one magnetic run in fifty ended in another state."}, "notes": ["The moments are spins alone, and a site's is that within a sphere whose radius is about 0.4 of its atom's shortest bond.", "The values with spin–orbit coupling rest on a further run, with no atom moved and the spins started along c. All the others leave it out.", "Without a U, r²SCAN can turn an insulating oxide or halide with moments into a metal.", "r²SCAN can give a metal moments that are too large, or that the real one lacks, and can choose the wrong order."], "caution": "Some of these results are doubtful; see the notes after them.", "values": {"magnetic_order": "antiferromagnetic", "kind_of_order_is_decided_in_this_method": false, "net_moment_μB_per_formula_unit": 0.0, "site_moments_μB": {"Cu": [0.69, -0.69], "Pt": [0.15, -0.15], "O": [0.08, -0.08]}, "with_spin_orbit": {"sizes_of_spin_moments_μB": {"Cu": 0.74}}, "without_it_on_the_same_k_points": {"sizes_of_spin_moments_μB": {"Cu": 0.69}}, "list_of_orders": [{"order": "the ground state's order (spins opposed in none of the Cu–Cu pairs at 5.11 Å and 2/3 at 5.70 Å)", "energy_meV_per_magnetic_atom": -4.3}, {"order": "parallel spins", "energy_meV_per_magnetic_atom": 0}, {"order": "spins opposed in half of the Cu–Cu pairs at 5.11 Å and none at 5.70 Å", "energy_meV_per_magnetic_atom": 37}, {"order": "spins opposed in all of the Cu–Cu pairs at 5.11 Å and none at 5.70 Å", "energy_meV_per_magnetic_atom": 62}]}, "structure": {"cell": {"a": 5.699, "c": 5.111}, "sites": [["Ba", "2d", "1/3", "2/3", 0.234], ["Cu", "1a", 0, 0, 0], ["Pt", "1b", 0, 0, 0.5], ["O", "6i", 0.1536, 0.8464, 0.7543]], "relaxed_in": "r²SCAN", "starting_structure": "a calculated one from the Alexandria database"}, "ground_state": {"method": "r²SCAN", "program": "dft", "energy_above_hull_meV_per_atom": 58}, "notes_on_the_results": {"notes": ["By their coarse meshes of k-points, the list's energies can be several meV off.", "The magnetic order is undecided, since the lowest states are too close to rank with confidence. One of them has a net moment of 1.0 μB per formula unit, and the values are for another. Spins are parallel out to 5.11 Å, and opposed in 2/3 of the Cu–Cu pairs at 5.70 Å and in 2/3 at 7.65 Å. The spins form alternating (100) layers, 4.9 Å apart.", "This is the lowest state found from 12 collinear starts. The list's distances and energies, per Cu, are from rougher runs with fewer k-points, on the structure relaxed from parallel spins. With the full k-points, and relaxed only where that promised a gain, this state lies 3.2 meV per Cu below parallel spins. Relaxing this order promised next to no gain, so its structure is the one to which the parallel start relaxed. The list leaves out further states, from +90 up.", "Spin–orbit coupling takes the ground state's density of states at the Fermi level from 0.31 to 0.42 per eV per atom."]}}